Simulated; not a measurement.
{"formula": "Sc6Ir5Cu", "space_group": "Immm", "property": "Mössbauer parameters", "of": {"nucleus": "193Ir"}, "method": {"name": "r²SCAN", "program": "dft", "known_error": "These runs use's own PAW data, which differ from the ground state's."}, "notes": ["Spin–orbit coupling is left out, which can move the gradients at and beside Ir. In our tests it moved some heavy elements' by next to nothing, and Bi's in Bi₂Se₃ by over half.", "Where the asymmetry is near 1, the signs and Vzz's axis say little."], "caution": "Some of these results are doubtful; see the notes after them.", "structure": {"cell": {"a": 4.574, "b": 6.345, "c": 13.744}, "sites": [["Sc", "4g", 0, 0.2504, 0], ["Sc", "8l", 0, 0.2495, 0.3328], ["Ir", "2b", 0, 0.5, 0.5], ["Ir", "4i", 0, 0, 0.1659], ["Ir", "4j", 0.5, 0, 0.3335], ["Cu", "2c", 0.5, 0.5, 0]], "relaxed_in": "r²SCAN", "starting_structure": "a guess, made by putting other elements into another crystal's structure, and relaxing or resizing it with learned potentials"}, "values": {"sites": {"Ir1": {"isomer_shift_mm_per_s": 1.58, "quadrupole_splitting_mm_per_s": 0.29, "Vzz_1e21_V_per_m2": 1.84, "asymmetry": 0.42, "Vzz_axis": "along b"}, "Ir2": {"isomer_shift_mm_per_s": 1.13, "quadrupole_splitting_mm_per_s": -0.62, "Vzz_1e21_V_per_m2": -3.96, "asymmetry": 0.22, "Vzz_axis": "along b"}, "Ir3": {"isomer_shift_mm_per_s": 1.65, "quadrupole_splitting_mm_per_s": -0.71, "Vzz_1e21_V_per_m2": -4.11, "asymmetry": 0.9, "Vzz_axis": "along b"}}, "mean_isomer_shift_mm_per_s": 1.43}, "ground_state": {"method": "r²SCAN", "program": "dft", "energy_above_hull_meV_per_atom": 0, "magnetic_order": "none"}, "notes_on_the_results": {"notes": ["The parameters are for atoms at rest. Velocities are for the γ ray of 73 keV. The splitting has the sign of eQVzz, for the ground level's tabulated quadrupole moment Q of +751 mb (Stone, IAEA, INDC(NDS)-0833, 2021). A site's number counts its element's sites in the structure's order.", "At Ir1, a coarser mesh of k-points changes the quadrupole splitting by 0.02 mm/s.", "At Ir3, a coarser mesh of k-points changes the quadrupole splitting by 0.04 mm/s.", "By Löwdin's projections in the DFT code, Ir1's d orbitals hold 8.16 electrons, and dxy + dx²−y² − (dxz + dyz)/2 − dz² is −0.03, with z along the axis of Vzz; Ir2's d orbitals hold 8.14 electrons, and dxy + dx²−y² − (dxz + dyz)/2 − dz² is +0.03, with z along the axis of Vzz; Ir3's d orbitals hold 8.13 electrons, and dxy + dx²−y² − (dxz + dyz)/2 − dz² is +0.04, with z along the axis of Vzz. These counts move charge from anions to cations, so they compare only between sites with like neighbours, and to about 0.03 electron. A positive imbalance makes Vzz more positive, but uneven p orbitals, which aren't counted, often outweigh it.", "The isomer shift is against Ir metal, from the density at the nucleus by a straight line that is fitted to the measured shifts of 7 sites. So few sites make the known error itself unsure, and five of them are complex ions, which we calculated in salts of our own choice."]}, "run_times": {"this_property": ["r²SCAN single point with electric field gradients (12 atoms, 960 k-points): 1.8 min on 4 vCPUs (Intel Xeon).", "r²SCAN single point with electric field gradients on a coarser k-mesh as a check (12 atoms, 480 k-points): 64 s on 4 vCPUs (Intel Xeon).", "r²SCAN single point (12 atoms, 480 k-points): 10 s on 16 vCPUs (AMD EPYC).", "Together these used 14 vCPU-minutes."]}}